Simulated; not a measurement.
{"material": "amorphous SiO₂/largely crystalline HfO₂ with an oxide layer of 75% Be and 25% Ti", "family": "dipole layers between amorphous silica and largely crystalline hafnia", "design": {"dopant": "Ti", "codopant": "Be", "share": 75}, "added_cations_1e14_per_cm2": {"Be": 5.44, "Ti": 1.81}, "method": "Learned potentials made this structure. NEP89 quenched the two films, and PET-MAD relaxed them, and then, with every mass set to 25 u, melted the middle of the stack at 5000 K, held it at 3200 K for 4.5 ps, cooled it to 1400 K in 9 ps and then to 100 K, and relaxed it. r²SCAN at 500 eV (PAW, Γ point, dipole correction) then relaxed it for up to 12 steps, towards 0.12 eV/Å. Atoms tagged 0 stayed where the potentials put them, and those tagged 2 moved as one body. The undoped stacks' and crystalline oxides' values were calculated beforehand in the DFT code, with the same PAW files. A threshold shift is the vacuum step of a blank, which is the same stack with a layer of HfO₂, less this stack's.", "check_against_measurements": "This method missed its check: for six elements, differences between mean shifts were 0.32 V off, where 0.25 was allowed and predicting no change gives 0.44. That supports a large change's direction, and not its size. The other quantities are unchecked. No measured shift was compared for Be. Measured with Ti alone, in other stacks: about +0.25 V for 1 nm of its oxide (Maeng et al., Applied Physics Letters 96, 082905, 2010).", "limits": "There is no silicon channel, gate metal or fixed charge, and the layer was put at the interface by hand. The potentials have no explicit long-range electrostatics. PET-MAD's energies favour large dipoles more than r²SCAN's do, so it probably exaggerates differences between layers. The slab's free faces can set its gap. The melt's height is fixed by an assumed volume for each oxide, which the added thickness mostly repeats.", "note": "This is one small glass. Its step scatters from glass to glass by 0.6 to 1.2 V, depending on the layer, so only the mean of many is a prediction. A state's shares are as the DFT code divides it among the atoms, and another division would give other shares.", "zero_of_the_shifts": "The blank only adds HfO₂ to HfO₂, which should shift nothing, yet its vacuum step lies 0.26 ± 0.05 V from that of the stack with no layer, for an unknown cause. So the zero of these shifts is unsure by about that much, and those from the blank were mostly more negative than the measured ones.", "threshold_shift_of_all_cells_V": {"mean": 0.125, "standard_error": 0.074, "cells": 128, "mean_from_the_stack_with_no_layer": 0.389}, "r2SCAN": {"vacuum_step_hafnia_less_silica_eV": -2.071, "slab_gap_eV": 3.574, "highest_filled_state_shares": {"Si": 0.0, "O": 0.93, "Hf": 0.05, "Be": 0.01, "Ti": 0.0}, "lowest_empty_state_shares": {"Si": 0.01, "O": 0.19, "Hf": 0.01, "Be": 0.0, "Ti": 0.79}, "threshold_shift_V": 0.378, "largest_force_left_eV_per_angstrom": 0.099, "dopants": {"Be": {"effective_coordination_number": 3.41, "oxygen_bond_angstrom": 1.606, "share_of_its_oxygens_on_Si": 0.32, "share_of_its_oxygens_on_Hf": 0.79}, "Ti": {"effective_coordination_number": 4.36, "oxygen_bond_angstrom": 1.872, "share_of_its_oxygens_on_Si": 0.62, "share_of_its_oxygens_on_Hf": 0.38}}, "Si_O_Si_bridges": 41, "oxygens_on_one_Si": 14, "O_O_bonds": 0}, "structure_from_the_learned_potentials": {"cell_angstrom": [10.5, 10.5, 28.0], "elements": "Si O O O O O Si O O O O O Si Si O Si O O O Si O O O Si O Si Si Si O O Si Si O Si Si Si O O O Si Si O Si O O Si O O O O O Si O Si O O O O Si O Si O Si O O O O O O O O O O O O O O O Hf Hf O O O O O Hf Hf Hf Hf O O O O O O O Hf O Hf Hf O Hf O Hf Hf O O O O O Hf O O O O O O Hf O O O Hf O O Hf Hf O Hf O O Hf O Hf Hf O Hf O O O O O O Hf Hf Be O O Be Be O Be Ti Ti O Be O O Be O O O O", "tags": "110111110011111110000100100001110110001000001000001010101010001011100111111222121221212111212211212222212221112112122112121111122212212211122211111111111111111111", "positions_angstrom": [[0.679, 2.266, 11.422], [2.197, 5.656, 12.847], [5.498, 1.942, 7.786], [5.612, 6.414, 10.762], [6.079, 1.634, 12.289], [3.474, 7.627, 10.129], [2.392, 6.686, 9.409], [1.003, 7.79, 14.372], [8.62, 5.064, 6.686], [3.021, 6.167, 7.992], [7.181, 9.742, 12.769], [6.746, 4.149, 11.481], [5.018, 7.918, 10.548], [5.668, 3.213, 12.263], [2.056, 2.388, 10.589], [4.43, 3.408, 15.164], [8.844, 7.778, 13.829], [2.45, 4.68, 5.783], [6.457, 4.384, 8.015], [3.416, 8.642, 6.247], [3.221, 0.674, 7.426], [7.911, 5.727, 9.414], [1.993, 8.897, 7.043], [6.089, 3.212, 6.964], [8.588, 4.844, 16.604], [8.752, 9.887, 7.308], [2.376, 6.126, 6.477], [6.188, 8.374, 7.798], [5.011, 3.895, 5.96], [4.127, 1.252, 9.809], [1.085, 5.279, 11.709], [3.496, 1.937, 11.126], [9.232, 0.253, 6.008], [7.026, 5.621, 10.804], [2.092, 6.541, 14.167], [0.744, 7.982, 7.57], [3.233, 3.182, 7.778], [9.786, 8.64, 7.48], [1.064, 7.581, 9.1], [7.53, 5.58, 7.802], [8.826, 3.444, 6.587], [0.48, 1.343, 7.626], [0.002, 1.269, 6.066], [3.533, 9.895, 5.217], [1.849, 5.445, 10.305], [3.462, 3.5, 6.179], [7.404, 2.807, 6.116], [4.726, 8.61, 7.18], [8.807, 0.345, 8.627], [3.287, 2.171, 5.272], [5.023, 10.4, 14.713], [3.953, 1.818, 8.327], [9.673, 2.25, 15.29], [2.821, 0.724, 5.82], [4.282, 3.313, 11.427], [9.991, 2.781, 5.659], [9.113, 5.362, 14.039], [9.069, 2.975, 8.129], [9.115, 6.513, 12.858], [6.768, 6.92, 7.38], [9.789, 1.638, 8.686], [0.836, 6.633, 6.639], [6.02, 0.847, 15.684], [7.237, 9.408, 7.134], [4.928, 8.986, 11.765], [10.113, 1.859, 10.262], [3.523, 0.89, 12.378], [3.229, 7.18, 5.566], [1.272, 0.677, 5.305], [0.411, 3.82, 11.954], [5.235, 3.646, 13.777], [5.978, 8.559, 9.388], [3.873, 5.562, 18.976], [1.071, 5.63, 18.686], [9.125, 2.029, 19.107], [10.176, 5.38, 22.734], [2.118, 5.386, 22.773], [7.686, 3.638, 20.965], [2.407, 1.774, 17.067], [0.97, 0.131, 22.354], [9.89, 7.435, 16.761], [10.213, 3.63, 20.777], [2.12, 8.88, 22.774], [7.375, 7.019, 17.593], [4.92, 5.392, 22.715], [10.455, 0.336, 18.583], [3.551, 8.885, 21.239], [10.285, 3.634, 18.752], [3.301, 8.873, 15.839], [1.095, 9.198, 18.779], [4.922, 1.892, 22.717], [9.075, 0.085, 17.106], [10.212, 7.132, 20.777], [4.961, 7.137, 20.757], [1.216, 1.973, 18.815], [6.263, 6.253, 14.919], [8.804, 5.388, 21.261], [1.99, 7.586, 16.796], [8.803, 1.888, 21.261], [0.971, 7.133, 22.356], [7.689, 7.14, 20.966], [6.211, 0.14, 22.349], [4.92, 8.889, 22.713], [2.326, 5.308, 17.203], [0.972, 3.632, 22.356], [2.432, 0.132, 20.956], [4.96, 3.635, 20.761], [4.216, 1.785, 19.041], [2.238, 9.984, 14.351], [6.34, 5.016, 18.413], [6.213, 3.639, 22.348], [0.802, 3.772, 16.941], [6.319, 8.93, 18.969], [7.36, 5.39, 22.778], [7.422, 0.784, 14.912], [2.435, 3.635, 20.959], [10.176, 8.888, 22.733], [7.77, 9.145, 17.578], [5.439, 2.378, 16.064], [2.122, 1.881, 22.773], [3.027, 2.581, 15.232], [6.213, 7.14, 22.346], [4.69, 7.554, 16.742], [9.995, 10.106, 14.571], [5.411, 7.095, 18.591], [7.98, 6.661, 15.519], [3.842, 8.699, 19.144], [3.552, 1.885, 21.242], [7.363, 1.891, 22.783], [7.685, 0.141, 20.967], [4.867, 3.758, 18.701], [7.36, 8.891, 22.779], [3.551, 5.387, 21.241], [4.821, 10.336, 18.682], [2.432, 7.135, 20.954], [8.803, 8.891, 21.26], [9.077, 8.847, 19.129], [3.163, 3.581, 17.71], [8.964, 5.22, 19.138], [4.959, 0.138, 20.76], [10.18, 1.882, 22.73], [10.211, 0.128, 20.774], [0.18, 7.524, 18.68], [9.985, 4.069, 15.401], [0.665, 7.379, 15.921], [0.844, 0.702, 16.633], [4.192, 4.908, 15.843], [9.962, 0.772, 15.798], [0.814, 9.386, 14.288], [0.923, 1.256, 12.639], [4.826, 6.365, 15.398], [8.212, 9.697, 14.25], [5.508, 10.426, 12.771], [10.454, 6.417, 11.959], [7.853, 5.438, 18.021], [6.224, 0.163, 17.169], [3.545, 7.155, 14.545], [2.222, 0.635, 13.234], [7.887, 6.438, 11.872], [7.476, 8.701, 15.637], [3.491, 0.004, 17.065], [1.343, 5.589, 15.323]]}, "structure_after_r2SCAN": {"cell_angstrom": [10.5, 10.5, 28.0], "elements": "Si O O O O O Si O O O O O Si Si O Si O O O Si O O O Si O Si Si Si O O Si Si O Si Si Si O O O Si Si O Si O O Si O O O O O Si O Si O O O O Si O Si O Si O O O O O O O O O O O O O O O Hf Hf O O O O O Hf Hf Hf Hf O O O O O O O Hf O Hf Hf O Hf O Hf Hf O O O O O Hf O O O O O O Hf O O O Hf O O Hf Hf O Hf O O Hf O Hf Hf O Hf O O O O O O Hf Hf Be O O Be Be O Be Ti Ti O Be O O Be O O O O", "tags": "110111110011111110000100100001110110001000001000001010101010001011100111111222121221212111212211212222212221112112122112121111122212212211122211111111111111111111", "positions_angstrom": [[0.796, 2.35, 11.393], [2.372, 5.758, 12.827], [5.498, 1.942, 7.786], [5.738, 6.504, 10.84], [6.267, 1.735, 12.214], [3.556, 7.663, 10.124], [2.459, 6.732, 9.402], [1.258, 7.964, 14.271], [8.62, 5.064, 6.686], [3.021, 6.167, 7.992], [7.375, 9.852, 12.687], [6.943, 4.224, 11.39], [5.092, 7.976, 10.566], [5.852, 3.306, 12.152], [2.181, 2.519, 10.586], [4.734, 3.624, 15.061], [9.115, 7.976, 13.682], [2.45, 4.68, 5.783], [6.457, 4.384, 8.015], [3.416, 8.642, 6.247], [3.221, 0.674, 7.426], [7.975, 5.788, 9.374], [1.993, 8.897, 7.043], [6.089, 3.212, 6.964], [8.995, 5.085, 16.556], [8.752, 9.887, 7.308], [2.376, 6.126, 6.477], [6.188, 8.374, 7.798], [5.011, 3.895, 5.96], [4.158, 1.248, 9.803], [1.254, 5.35, 11.695], [3.621, 2.035, 11.1], [9.232, 0.253, 6.008], [7.162, 5.724, 10.792], [2.366, 6.743, 14.084], [0.744, 7.982, 7.57], [3.233, 3.182, 7.778], [9.786, 8.64, 7.48], [1.11, 7.599, 9.103], [7.53, 5.58, 7.802], [8.826, 3.444, 6.587], [0.48, 1.343, 7.626], [0.002, 1.269, 6.066], [3.533, 9.895, 5.217], [2.005, 5.46, 10.291], [3.462, 3.5, 6.179], [7.404, 2.807, 6.116], [4.726, 8.61, 7.18], [8.807, 0.345, 8.627], [3.287, 2.171, 5.272], [5.316, 10.57, 14.66], [3.953, 1.818, 8.327], [10.004, 2.468, 15.239], [2.821, 0.724, 5.82], [4.467, 3.392, 11.315], [9.991, 2.781, 5.659], [9.418, 5.573, 13.986], [9.069, 2.975, 8.129], [9.343, 6.671, 12.758], [6.768, 6.92, 7.38], [9.789, 1.638, 8.686], [0.836, 6.633, 6.639], [6.345, 1.051, 15.565], [7.237, 9.408, 7.134], [5.032, 9.074, 11.761], [10.222, 1.903, 10.243], [3.696, 1.044, 12.382], [3.229, 7.18, 5.566], [1.272, 0.677, 5.305], [0.546, 3.907, 11.963], [5.473, 3.83, 13.646], [6.023, 8.596, 9.383], [4.31, 5.817, 18.91], [1.492, 5.866, 18.611], [9.554, 2.303, 19.039], [10.672, 5.652, 22.654], [2.615, 5.658, 22.693], [8.183, 3.91, 20.885], [2.779, 2.022, 16.991], [1.467, 0.403, 22.274], [10.225, 7.709, 16.688], [10.709, 3.902, 20.697], [2.616, 9.152, 22.694], [7.753, 7.256, 17.508], [5.416, 5.664, 22.635], [10.865, 0.595, 18.497], [4.047, 9.157, 21.159], [10.701, 3.909, 18.668], [3.63, 9.112, 15.798], [1.53, 9.477, 18.702], [5.418, 2.163, 22.637], [9.444, 0.36, 17.045], [10.709, 7.404, 20.697], [5.458, 7.409, 20.677], [1.639, 2.223, 18.742], [6.599, 6.487, 14.862], [9.3, 5.66, 21.181], [2.294, 7.822, 16.737], [9.299, 2.16, 21.181], [1.467, 7.405, 22.276], [8.185, 7.412, 20.886], [6.708, 0.412, 22.269], [5.417, 9.161, 22.633], [2.718, 5.528, 17.115], [1.468, 3.904, 22.276], [2.929, 0.404, 20.876], [5.457, 3.907, 20.681], [4.678, 2.049, 18.971], [2.499, 10.151, 14.341], [6.769, 5.239, 18.316], [6.709, 3.911, 22.268], [1.203, 3.988, 16.853], [6.754, 9.19, 18.867], [7.857, 5.662, 22.698], [7.727, 0.99, 14.754], [2.931, 3.907, 20.879], [10.672, 9.16, 22.653], [8.207, 9.371, 17.49], [5.758, 2.578, 15.917], [2.618, 2.153, 22.693], [3.323, 2.827, 15.15], [6.709, 7.412, 22.266], [5.014, 7.756, 16.658], [10.284, 10.292, 14.538], [5.817, 7.356, 18.498], [8.324, 6.883, 15.437], [4.297, 8.955, 19.056], [4.048, 2.156, 21.162], [7.859, 2.163, 22.703], [8.181, 0.413, 20.887], [5.289, 4.015, 18.62], [7.856, 9.163, 22.699], [4.047, 5.659, 21.161], [5.258, 10.605, 18.589], [2.928, 7.407, 20.874], [9.299, 9.162, 21.18], [9.525, 9.101, 19.045], [3.575, 3.822, 17.638], [9.397, 5.507, 19.061], [5.456, 0.41, 20.68], [10.676, 2.154, 22.65], [10.707, 0.4, 20.694], [0.633, 7.791, 18.573], [10.337, 4.278, 15.328], [0.99, 7.545, 15.842], [1.217, 0.953, 16.548], [4.524, 5.131, 15.731], [10.306, 0.992, 15.734], [1.082, 9.542, 14.25], [1.086, 1.344, 12.606], [5.147, 6.594, 15.308], [8.507, 9.894, 14.124], [5.718, 10.527, 12.698], [10.662, 6.54, 11.848], [8.269, 5.689, 17.948], [6.614, 0.398, 17.048], [3.82, 7.361, 14.457], [2.408, 0.777, 13.205], [8.077, 6.515, 11.835], [7.839, 8.936, 15.55], [3.872, 0.241, 17.007], [1.637, 5.844, 15.298]]}, "run_times": ["melt and quench of 2 cells with the learned potential PET-MAD, 64 runs (162 atoms): 3,351 to 7,059 s each on 4 vCPUs (AMD EPYC).", "r²SCAN relaxation, 128 runs (162 atoms): 124 to 1,234 s each on 16 vCPUs (AMD EPYC, Intel Xeon).", "HSE06 single point, 4 runs (162 atoms): 381 to 1,154 s each on 16 vCPUs (AMD EPYC, Intel Xeon)."]}